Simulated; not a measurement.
{"series": "Knocking atoms off bare amorphous InGaZnO₄, then modified (added HF: 4 in the cell, or 3.4 per nm²), along the normal", "what_changes": "the kicked atoms", "about": "These values are gathered from the members' own records, and the series may have further members that aren't given here. A pair of members is compared in the methods that have both. The methods disagree on it if two put it in opposite orders, each by more than any stated margin, and it's otherwise too close to tell if one is within that margin. Signs are counted likewise. A percentage is null where the mean size is within the margin. Agreement between methods doesn't show that they're right.", "quantities": [{"quantity": "the least kick that takes it off, in eV", "methods_and_checks": ["Molecular dynamics in r²SCAN in VASP, on few k-points, with each threshold found to within 3%. Where surfaces are compared, each has one site, chosen for its few bonds to the host, and beside a foreign atom if any is. It needn't be the easiest site. A group's atoms all get the same velocity, and the threshold for a recoil of just one of them could be quite different. A sample was searched again in other functionals. Three thresholds in r²SCAN were checked against electron-beam damage. A threshold's largest part is the energy to free an atom, which was checked by 24 elements' cohesive energies, without zero-point or spin–orbit terms. In r²SCAN those are a mean of 0.36 eV (6%) off, and the differences between elements 0.51 eV (25%), of which 94% have the right sign. The three thresholds meet the marks that were set beforehand, and those differences miss theirs, of 20%. Neither check has a surface of this sort, so it's unchecked."], "members": [{"member": "F from atom 95, with 1 bond to In", "note": "After a weaker kick it comes back while moving fast sideways, and might then bounce off. Its own record lists doubts.", "r²SCAN": 6.27}, {"member": "InF from atom 71, with 4 bonds to O", "note": "InF(OH) leaves. Its own record lists doubts.", "r²SCAN": 13.7}, {"member": "ZnF from atom 81, with 4 bonds to O and Zn", "note": "ZnFO leaves. Its own record lists doubts.", "r²SCAN": 15.2}]}, {"quantity": "the frozen removal energy, in eV", "methods_and_checks": ["In VASP, on few k-points. The energy to take the kicked atoms far away with every atom frozen, theirs and the slab's, as single points on the r²SCAN structure. The slab and the free atoms are each neutral, and each the lowest that a few starting spins led to. The other methods start from r²SCAN's electronic states, and only rVV10 has long-range dispersion. Nothing relaxes, so it's more than a desorption energy. It can't be measured."], "members": [{"member": "F from atom 95, with 1 bond to In", "note": "Its own record lists doubts.", "r²SCAN": 5.29, "r²SCAN+rVV10": 5.33, "PBEsol": 5.35, "RPBE": 4.88, "HSE06": 5.17}, {"member": "InF from atom 71, with 4 bonds to O", "note": "Its own record lists doubts.", "r²SCAN": 8.07, "r²SCAN+rVV10": 8.39, "PBEsol": 7.62, "RPBE": 5.97, "HSE06": 8.18}, {"member": "ZnF from atom 81, with 4 bonds to O and Zn", "note": "Its own record lists doubts.", "r²SCAN": 7.5, "r²SCAN+rVV10": 7.77, "PBEsol": 7.26, "RPBE": 5.62, "HSE06": 7.2}], "agreement": {"margin": 0.1, "all methods": {"on_each_member's_sign": {"agree": 3, "disagree": 0}, "on_each_pair's_order": {"agree": 3, "disagree": 0}}, "r²SCAN+rVV10 against r²SCAN": {"on_each_member's_sign": {"agree": 3, "disagree": 0}, "on_each_pair's_order": {"agree": 3, "disagree": 0}, "mean_difference": 0.21, "mean_absolute_difference_as_percent_of_the_mean_size": 3.0, "mean_absolute_difference_in_changes_between_members_as_percent_of_their_mean_size": 10.1}, "PBEsol against r²SCAN": {"on_each_member's_sign": {"agree": 3, "disagree": 0}, "on_each_pair's_order": {"agree": 3, "disagree": 0}, "mean_difference": -0.21, "mean_absolute_difference_as_percent_of_the_mean_size": 3.6, "mean_absolute_difference_in_changes_between_members_as_percent_of_their_mean_size": 18.3}, "RPBE against r²SCAN": {"on_each_member's_sign": {"agree": 3, "disagree": 0}, "on_each_pair's_order": {"agree": 3, "disagree": 0}, "mean_difference": -1.46, "mean_absolute_difference_as_percent_of_the_mean_size": 21.0, "mean_absolute_difference_in_changes_between_members_as_percent_of_their_mean_size": 60.8}, "HSE06 against r²SCAN": {"on_each_member's_sign": {"agree": 3, "disagree": 0}, "on_each_pair's_order": {"agree": 3, "disagree": 0}, "mean_difference": -0.103, "mean_absolute_difference_as_percent_of_the_mean_size": 2.5, "mean_absolute_difference_in_changes_between_members_as_percent_of_their_mean_size": 14.7}}}]}